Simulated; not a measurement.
{"formula": "Y2Ni2Ga", "space_group": "Immm", "property": "electric field gradients and quadrupole couplings", "method": {"name": "r²SCAN", "program": "our DFT code", "known_error": "In our tests on 74 crystals, 83 quadrupole couplings of various elements lay typically 10% from the measured ones, and within 25% four times in five, though small ones can be far off."}, "notes": ["The gradients are for atoms at rest. Vzz is the tensor's principal value of largest size. A coupling is the size of eQVzz/h, for the isotope's tabulated quadrupole moment Q (Stone, IAEA, INDC(NDS)-0833, 2021).", "The gradient at Ni is less sure than the known error says. In our repeats of gradients over 0.3 × 10²¹ V/m² that passed our other checks, our DFT code's and VASP's sizes differed by over a quarter at 17 of 48 sites of Ni and 12 of 44 of Ir, against 4% of all others."], "caution": "Some of these results are doubtful; see the notes after them.", "values": {"sites": {"Y": {"Vzz_1e21_V_per_m2": 4.9, "asymmetry": 0.34}, "Ni": {"Vzz_1e21_V_per_m2": 5.42, "asymmetry": 0.07, "isotope": "61Ni", "quadrupole_coupling_size_MHz": 21.2, "highest_NQR_line_MHz": 10.6}, "Ga": {"Vzz_1e21_V_per_m2": 4.67, "asymmetry": 0.81, "Vzz_axis": "along c", "isotope": "69Ga", "quadrupole_coupling_size_MHz": 19.3, "highest_NQR_line_MHz": 10.7}}}, "structure": {"cell": {"a": 4.169, "b": 5.328, "c": 8.263}, "sites": [["Y", "4i", 0, 0, 0.2983], ["Ni", "4g", 0, 0.2675, 0], ["Ga", "2b", 0, 0.5, 0.5]], "relaxed_in": "r²SCAN", "starting_structure": "a calculated one from the Materials Project"}, "ground_state": {"method": "r²SCAN", "program": "our DFT code", "energy_above_hull_meV_per_atom": 0, "magnetic_order": "none"}, "notes_on_the_results": {"notes": ["By Löwdin's projections, Ga's p orbital along the axis of Vzz holds 0.93 electrons, and the two across it 0.94 each on average. These counts move charge from anions to cations, so they compare only between sites with like neighbours, and to about 0.03 electron. So small an imbalance says little about the gradient.", "At Y and Ni, a coarser mesh of k-points may change the gradient by up to a quarter, or by 0.04 × 10²¹ V/m² where it is small.", "Where the asymmetry is near 1, Vzz's sign and axis say little.", "The remaining notes are on the crystal's structure and ground state.", "Learned potentials relaxed some other structures of this formula and put them higher, and DFT didn't calculate them, so one may still be lower."]}, "run_times": {"this_property": ["Our DFT code, r²SCAN single point with electric field gradients (5 atoms, 4,320 k-points): 19 s on 16 vCPUs (Intel Xeon).", "Our DFT code, r²SCAN single point with electric field gradients (5 atoms, 1,920 k-points): 28 s on 4 vCPUs (AMD EPYC).", "Our DFT code, r²SCAN single point (5 atoms, 960 k-points): 15 s on 4 vCPUs (AMD EPYC).", "Together these used 7.9 vCPU-minutes."]}}